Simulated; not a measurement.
{"formula": "SmPtGe", "space_group": "Pnma", "property": "orbital make-up of the electronic states", "method": {"name": "r²SCAN, with Löwdin's projections of the states", "program": "our DFT code", "known_error": "In our tests on 61 crystals, our DFT code and VASP agreed within 0.05 eV on a centre and 1 point on a share nine times in ten, but another choice of orbitals often changes a share by 10 to 60% of itself, and typically moves a centre by 0.1 eV, or by 0.3 for an early metal's d and 0.7 for a metal's p."}, "notes": ["Our DFT code projects the states on free atoms' orbitals, made orthogonal by Löwdin's method, and our own script averages over energy, so counts and shares are approximate.", "A shell's centre is the mean energy of the middle 80% of its filled states, over all its element's atoms, and its marks are the means around their 10% and 90% points. Its count includes its share of the bonds, so a formally empty shell has one too.", "Energies are from the Fermi level, and states are counted down to −12 eV, or −17 for Sm 5d, Ge 4s and Ge 4p. A shell may have gaps between its marks, so its centre is a mean and needn't be a level. Weight in a distant band can pull a mark far out, and the centre too.", "Densities of states are of both spins, and are converged to about 5%, except beside narrow peaks and in dips. Those at the Fermi level are averaged over about 0.1 eV, so beside a steep edge they take in its tail.", "The rest of the states lies in shells that aren't named, such as most elements' outer s, or in no orbital, as between the atoms. Most metals' empty p shells aren't projected on, so their neighbours' counts and shares take in part of that weight.", "The d shell of Sm is wide enough to take in part of the neighbours' states, so its weight in the filled states and at the Fermi level can be too high.", "These states are calculated without spin–orbit coupling, which would split Pt 5d.", "The remaining notes are on the crystal's structure and ground state.", "Sm is calculated as trivalent, with its 4f electrons held in the core, so their moment and levels are left out. Its PAW file is pslibrary's, regenerated with an added f projector that was set by agreement with VASP.", "The ground state's values with spin–orbit coupling are our DFT code's without it, plus the changes that VASP finds in r²SCAN, since our DFT code can't add it with our PAW files that hold 4f electrons in the core."], "values": {"filled_shells": {"Sm 5d": {"electrons_per_atom": 2.1, "centre_eV": -2.77, "lower_mark_eV": -7.4, "upper_mark_eV": -0.4}, "Pt 5d": {"electrons_per_atom": 8.9, "centre_eV": -3.57, "lower_mark_eV": -4.9, "upper_mark_eV": -2.0}, "Ge 4s": {"electrons_per_atom": 1.4, "centre_eV": -8.93, "lower_mark_eV": -10.0, "upper_mark_eV": -3.4}, "Ge 4p": {"electrons_per_atom": 3.0, "centre_eV": -3.06, "lower_mark_eV": -5.5, "upper_mark_eV": -0.5}}, "states_at_the_fermi_level_per_eV_per_atom": 0.46, "mean_states_per_eV_per_atom_in_ranges_from_the_fermi_level": {"−1.5 to 0 eV": 0.6, "−0.3 to 0 eV": 0.54, "0 to 0.3 eV": 0.39, "0 to 1.5 eV": 0.42}, "shares_at_the_fermi_level_percent": {"Sm 5d": 38, "Ge 4p": 32, "Pt 5d": 20, "Ge 4s": 2, "the rest": 8}, "states_at_the_fermi_level_per_eV_per_atom_of_its_element": {"Sm 5d": 0.52, "Pt 5d": 0.28, "Ge 4s": 0.03, "Ge 4p": 0.45}}, "structure": {"cell": {"a": 7.199, "b": 4.402, "c": 7.633}, "sites": [["Sm", "4c", 0.0041, 0.25, 0.2046], ["Pt", "4c", 0.2962, 0.25, 0.9159], ["Ge", "4c", 0.189, 0.25, 0.5876]], "relaxed_in": "r²SCAN", "starting_structure": "a calculated one from the Materials Project"}, "ground_state": {"method": "r²SCAN", "program": "our DFT code", "energy_above_hull_meV_per_atom": 16, "magnetic_order_without_4f_moments": "none"}, "notes_on_the_results": {"notes": ["Within 1.5 eV of the Fermi level the density of states, per eV and atom and averaged over about 0.1 eV, is highest (0.94) at +1.20 eV. It stays above half of that from +1.02 to +1.48 eV. Within 1.5 eV of the Fermi level it is lowest (0.21) at +0.80 eV.", "The remaining notes are on the crystal's structure and ground state.", "The crystal lies 16 meV per atom above another structure of this formula, one from the Materials Project in space group Pmmn."]}, "run_times": {"this_property": ["Our DFT code, r²SCAN single point with density of states (12 atoms, 200 k-points, 1,215-point k-mesh for the density of states): 40 s on 16 vCPUs (AMD EPYC)."]}}